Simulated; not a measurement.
{"formula": "HfTeSe4", "space_group": "P2/m", "property": "effective masses", "method": {"name": "r²SCAN+rVV10 without spin–orbit coupling or phonons, as the bare bands' conductivity masses, averaged over each edge's carriers at 300 K", "program": "The DFT code and BoltzTraP2 26.3.1", "known_error": "In our tests against HSE06 with spin–orbit coupling, r²SCAN's mean masses were 8% off for the electrons of 12 semiconductors and 13% off for the holes of nine, which were mostly too light."}, "notes": ["The layers lie in the bc plane.", "A carrier's mass is the harmonic mean over directions.", "The distance to the next band is the least at one k-point, among the states within 0.1 eV of the edge.", "Spin–orbit coupling on its heavy atoms can change the masses markedly.", "Coordinates of k are in the reciprocal axes of the conventional cell.", "The remaining notes are on the crystal's structure and ground state.", "Without spin–orbit coupling, a narrow gap in r²SCAN+rVV10 of a compound of Sb, Te, Hg or Tl can be too wide as well as too narrow.", "With spin–orbit coupling a gap in r²SCAN+rVV10 is usually too narrow, so it needn't be nearer the real one than the gap without."], "values": {"electron_mass_mₑ": 0.24, "electron_masses_by_direction_mₑ": {"normal to the ab plane": 0.16, "along b": 0.21, "along a": 0.57}, "electron_mass_within_layers_mₑ": 0.18, "electron_density_of_states_mass_mₑ": 0.26, "effective_density_of_conduction_states_at_300_K_per_cm3": 3.3e+18, "conduction_bottom_at": "zone-boundary point k = (0, 0, 0.5)", "distance_to_the_next_conduction_band_eV": 0.34, "hole_mass_mₑ": 0.31, "hole_masses_by_direction_mₑ": {"along c": 0.14, "along a": 0.78, "along b": 0.84}, "hole_mass_within_layers_mₑ": 0.24, "hole_density_of_states_mass_mₑ": 0.57, "effective_density_of_valence_states_at_300_K_per_cm3": 1.1e+19, "valence_top_at": "zone-boundary point k = (0, 0, 0.5)", "distance_to_the_next_valence_band_eV": 0.46}, "structure": {"cell": {"a": 6.168, "b": 3.836, "c": 6.791, "beta": 90.71}, "sites": [["Hf", "1a", 0, 0, 0], ["Te", "1f", 0, 0.5, 0.5], ["Se", "2m", 0.258, 0, 0.32], ["Se", "2n", 0.2507, 0.5, 0.8436]], "relaxed_in": "r²SCAN+rVV10", "starting_structure": "a calculated one from the Materials Project"}, "ground_state": {"method": "r²SCAN+rVV10", "program": "dft", "energy_above_hull_meV_per_atom": 31, "magnetic_order": "none"}, "run_times": {"this_property": ["r²SCAN+rVV10 single point with band energies (6 atoms, 144 k-points, bands at 95 k-points): 15 s on 4 vCPUs (AMD EPYC).", "r²SCAN+rVV10 single point with band energies, 4 runs (6 atoms, 144 k-points): from 7 s (bands at 261 k-points) to 12 s (bands at 320 k-points) on 16 vCPUs (AMD EPYC), summing to 36 s.", "BoltzTraP2, band interpolation and Boltzmann transport (6 atoms, 3 bands, 610 irreducible k-points): 8 s on 4 vCPUs (AMD EPYC).", "Together these used 11 vCPU-minutes."]}}